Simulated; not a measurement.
{"formula": "Y6NiSe3S2", "space_group": "C2/m", "property": "optical response and colour of a metal", "method": {"name": "r²SCAN", "program": "dft", "known_error": "In our tests on 21 metals, its reflectance near 633 nm missed the measured one by 4 percentage points in the median, but by 19 to 28 in copper, TiN and AuAl₂, and in an earlier test by 38 in VN."}, "notes": ["The spectrum is that of independent particles, without local fields or spin–orbit coupling. The free electrons' damping isn't calculated, but taken as 0.1 eV. The transitions between bands are smeared by 0.1 eV, and their lifetimes, which would smooth peaks and dips, are left out.", "A reflectance is a flat surface's at normal incidence, and the colour is that of its mirror reflection in daylight. They and ε are means over polarisations. The film is free-standing and has that mean ε, and the sunlight is AM1.5G. The sphere is far smaller than the wavelength, and a value for a range is a mean over photon energy.", "The lowest plasmon is taken as the first energy at which ε₁ rises through zero with an ε₂ under 2, or under 5 if that zero is sharp. The strongest peak of energy loss can lie far higher. Over 8 eV ε₁ often grazes zero, so the plasmon can be many eV wide, and another zero could have counted. Its energy hasn't been tested against measurement."], "structure": {"cell": {"a": 6.948, "b": 12.026, "c": 7.012, "beta": 109.49}, "sites": [["Y", "4i", 0.2424, 0, 0.769], ["Y", "8j", 0.2337, 0.1589, 0.2276], ["Ni", "2a", 0, 0, 0], ["Se", "2d", 0, 0.5, 0.5], ["Se", "4h", 0, 0.1741, 0.5], ["S", "4g", 0, 0.3341, 0]], "relaxed_in": "r²SCAN", "starting_structure": "a calculated one from the Alexandria database"}, "values": {"unscreened_plasma_energy_of_free_electrons_eV": 1.73, "least_unscreened_plasma_energy_over_polarisations_eV": 1.6, "polarisation_of_plasmon_and_onset": "in the direction in which the crystal conducts best", "lowest_plasmon_eV": 16.64, "interband_onset_eV": null, "reflectance_percent": {"450 nm": 23, "550 nm": 27, "633 nm": 31, "650 nm": 33}, "permittivity_at_633_nm": {"ε1": 1.2, "ε2": 6.3}, "interband_ε2": {"0.5 eV": 45, "0.75 eV": 29, "1 eV": 21, "1.25 eV": 16, "1.5 eV": 11, "2 eV": 6.1, "3 eV": 5.2, "5 eV": 5.9}, "colour_CIELAB": {"L*": 59, "a*": 3, "b*": 6, "C*": 6}, "sunlight_absorbed_by_an_opaque_piece_percent": 59, "daylight_through_a_10_nm_film_percent": 57, "width_of_hyperbolic_range_eV": 0.0, "absorption_of_a_small_sphere_in_water_um2_per_um3": {"400 to 700 nm": 20, "700 to 1350 nm": 12}, "mean_interband_ε2_from_800_to_2500_nm": 23}, "ground_state": {"method": "r²SCAN", "program": "dft", "energy_above_hull_meV_per_atom": 0, "magnetic_order": "none"}, "notes_on_the_results": {"notes": ["The free electrons' plasma energy is 1.73 eV (1.9 at 48° from a, 1.6 along b and 1.6 at 28° from c). The plasmon is given for light polarised in the direction in which the crystal conducts best. That polarisation's ε₁ first rises through zero at 1.70 eV, but with an ε₂ of 8.1 that is too damped to count as a plasmon. The lowest zero that is sharp, or has little loss, is the plasmon at 16.64 eV.", "Up to 8 eV, the mean ε₂ of the transitions between bands has a local peak of 7.6 at 6.2 eV. For light polarised in the direction in which the crystal conducts best, the ε₂ of the transitions between bands is already over 1 at 0.3 eV, the lowest energy that is looked at, so no onset is given. A clear window, in which it stays under 1 just above the plasmon, is looked for only where the plasmon lies under 5 eV.", "Between 0.5 and 5 eV, a small sphere of it in water absorbs with its most prominent peak at 1.74 eV, where its cross-section for each volume is 22 μm² per μm³ and ε is −1.2 + 7.1i for the polarisation that absorbs most. By 5 eV that cross-section has risen further, to 36. The sphere's plasmon needs ε₁ near −3.5 and a small ε₂.", "From 0.3 eV, the lowest energy that is looked at, to 1.32 eV, ε₁ is negative for one polarisation and positive for another, and that is the widest of several such stretches. But to count as hyperbolic it has to be larger in size than ε₂ in both, and no such range is 0.05 eV wide. Within that stretch it comes nearest at 0.30 eV, where ε is −14 + 66i at 53° from c and 18 + 51i at 34° from a."]}, "run_times": {"this_property": ["r²SCAN single point with independent-particle optics (12 atoms, 240 k-points, 186 bands, k·p interpolation between the k-points): 85 s on 16 vCPUs (AMD EPYC)."]}}